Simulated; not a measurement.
{"formula": "NiZn2Al", "space_group": "P6_3/mmc", "property": "electric field gradients and quadrupole couplings", "method": {"name": "r²SCAN", "program": "our DFT code", "known_error": "In our tests on 74 crystals, 83 quadrupole couplings of various elements lay typically 10% from the measured ones, and within 25% four times in five, though small ones can be far off."}, "notes": ["The gradients are for atoms at rest. Vzz is the tensor's principal value of largest size. A coupling is the size of eQVzz/h, for the isotope's tabulated quadrupole moment Q (Stone, IAEA, INDC(NDS)-0833, 2021).", "The gradient at Ni is less sure than the known error says. In our repeats of gradients over 0.3 × 10²¹ V/m² that passed our other checks, our DFT code's and VASP's sizes differed by over a quarter at 17 of 48 sites of Ni and 12 of 44 of Ir, against 4% of all others."], "caution": "Some of these results are doubtful; see the notes after them.", "values": {"sites": {"Ni": {"Vzz_1e21_V_per_m2": -2.76, "asymmetry": 0.0, "isotope": "61Ni", "quadrupole_coupling_size_MHz": 10.8, "highest_NQR_line_MHz": 5.41}, "Zn": {"Vzz_1e21_V_per_m2": -2.66, "asymmetry": 0.0, "isotope": "67Zn", "quadrupole_coupling_size_MHz": 7.83, "highest_NQR_line_MHz": 2.35}, "Al": {"Vzz_1e21_V_per_m2": 5.1, "asymmetry": 0.0, "Vzz_axis": "along c", "isotope": "27Al", "quadrupole_coupling_size_MHz": 18.1, "highest_NQR_line_MHz": 5.42}}}, "structure": {"cell": {"a": 4.076, "c": 7.554}, "sites": [["Ni", "2c", "1/3", "2/3", 0.25], ["Zn", "4f", "1/3", "2/3", 0.5769], ["Al", "2b", 0, 0, 0.25]], "relaxed_in": "r²SCAN", "starting_structure": "a calculated one from the Alexandria database"}, "ground_state": {"method": "r²SCAN", "program": "our DFT code", "energy_above_hull_meV_per_atom": 82, "magnetic_order": "none"}, "notes_on_the_results": {"notes": ["By Löwdin's projections, Al's p orbital along the axis of Vzz holds 0.81 electrons, and the two across it 1.07 each on average. These counts move charge from anions to cations, so they compare only between sites with like neighbours, and to about 0.03 electron. In our tests such counts followed large changes of a gradient, but not always those of about 10%.", "At Ni and Zn, a coarser mesh of k-points may change the gradient by up to a quarter, or by 0.04 × 10²¹ V/m² where it is small."]}, "run_times": {"this_property": ["Our DFT code, r²SCAN single point with electric field gradients (8 atoms, 4,400 k-points): 11 s on 16 vCPUs (AMD EPYC).", "Our DFT code, r²SCAN single point with electric field gradients (8 atoms, 2,304 k-points): 24 s on 4 vCPUs (AMD EPYC).", "Our DFT code, r²SCAN single point (8 atoms, 1,008 k-points): 19 s on 4 vCPUs (AMD EPYC).", "Together these used 5.8 vCPU-minutes."]}}